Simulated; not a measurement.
{"formula": "C8H7NO3", "space_group": "Pc", "property": "orbital make-up of the electronic states", "method": {"name": "r²SCAN+rVV10, with Löwdin's projections of the states", "program": "our DFT code", "known_error": "In our tests on 61 crystals, our DFT code and VASP agreed within 0.05 eV on a centre and 1 point on a share nine times in ten, but another choice of orbitals often changes a share by 10 to 60% of itself, and typically moves a centre by 0.1 eV, or by 0.3 for an early metal's d and 0.7 for a metal's p."}, "notes": ["Our DFT code projects the states on free atoms' orbitals, made orthogonal by Löwdin's method, and our own script averages over energy, so counts and shares are approximate.", "A shell's centre is the mean energy of the middle 80% of its filled states, over all its element's atoms, and its marks are the means around their 10% and 90% points. Its count includes its share of the bonds, so a formally empty shell has one too.", "Energies are from the valence-band top, and states are counted down to −12 eV. A shell may have gaps between its marks, so its centre is a mean and needn't be a level. Weight in a distant band can pull a mark far out, and the centre too.", "The shares of the highest filled and the lowest empty state are means over any states that are degenerate with them. Those within 0.3 eV can differ, since a flatter band nearby can outweigh that state.", "The rest of the states lies in shells that aren't named, such as most elements' outer s, or in no orbital, as between the atoms.", "The remaining notes are on the crystal's structure and ground state.", "In a crystal of molecules, the gap in r²SCAN+rVV10 was typically 35 to 45% narrower than by G₀W₀ in our tests."], "caution": "Some of these results are doubtful; see the notes after them.", "values": {"filled_shells": {"C 2p": {"electrons_per_atom": 2.6, "centre_eV": -4.9, "lower_mark_eV": -9.6, "upper_mark_eV": -0.8}, "H 1s": {"electrons_per_atom": 0.6, "centre_eV": -6.19, "lower_mark_eV": -10.1, "upper_mark_eV": -2.6}, "O 2p": {"electrons_per_atom": 4.7, "centre_eV": -3.76, "lower_mark_eV": -8.0, "upper_mark_eV": -0.9}, "N 2p": {"electrons_per_atom": 3.8, "centre_eV": -6.06, "lower_mark_eV": -11.1, "upper_mark_eV": -0.9}}, "shares_within_0.3_eV_of_the_valence_band_top_percent": {"C 2p": 64, "N 2p": 18, "O 2p": 16, "the rest": 1}, "shares_within_0.3_eV_of_the_conduction_band_bottom_percent": {"C 2p": 77, "O 2p": 19, "the rest": 4}, "shares_of_the_highest_filled_state_percent": {"C 2p": 75, "N 2p": 13, "O 2p": 11, "the rest": 1}, "shares_of_the_lowest_empty_state_percent": {"C 2p": 78, "O 2p": 19, "the rest": 3}}, "structure": {"cell": {"a": 8.115, "b": 3.671, "c": 11.431, "beta": 89.7}, "sites": [["C", "2a", 0, 0.0373, 0], ["C", "2a", 0.1656, 0.1531, 0.0368], ["C", "2a", 0.2172, 0.0759, 0.1503], ["C", "2a", 0.2745, 0.3252, 0.9594], ["C", "2a", 0.375, 0.1617, 0.1866], ["C", "2a", 0.4326, 0.4101, 0.9942], ["C", "2a", 0.4841, 0.3278, 0.1078], ["C", "2a", 0.7363, 0.3211, 0.2283], ["H", "2a", 0.132, 0.0559, 0.7101], ["H", "2a", 0.2348, 0.3911, 0.8715], ["H", "2a", 0.4148, 0.0969, 0.2742], ["H", "2a", 0.5176, 0.4576, 0.4342], ["H", "2a", 0.7085, 0.4144, 0.5792], ["H", "2a", 0.8613, 0.4331, 0.2247], ["H", "2a", 0.8487, -0.0305, 0.3713], ["O", "2a", 0.69, 0.1196, 0.309], ["O", "2a", 0.9075, 0.1413, 0.563], ["O", "2a", 0.96, 0.1365, 0.8926], ["N", "2a", 0.6451, 0.4254, 0.1368]], "relaxed_in": "r²SCAN+rVV10", "starting_structure": "a measured one from the Crystallography Open Database"}, "ground_state": {"method": "r²SCAN+rVV10", "program": "our DFT code", "energy_above_hull_meV_per_atom": 175, "magnetic_order": "none"}, "notes_on_the_results": {"notes": ["What a shell has below the lowest energy that is counted, as in the 2s bands of N, O and F, is left out, so its count can be short. That limit may run through a band here, so the marks and centres of H 1s and N 2p may depend on it.", "The remaining notes are on the crystal's structure and ground state.", "Its volume ends 7% smaller than in the measured structure from which it began. The calculation leaves out thermal and zero-point expansion."]}, "run_times": {"this_property": ["Our DFT code, r²SCAN+rVV10 single point with density of states (38 atoms, 63 k-points, 525-point k-mesh for the density of states): 70 s on 16 vCPUs (AMD EPYC)."]}}